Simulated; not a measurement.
{"formula": "SrRh2As2", "space_group": "P2_1/c", "property": "relaxed structure and formation energy", "method": {"name": "r²SCAN", "program": "dft", "known_error": "On compounds other than oxides and halides in our tests, it missed measured formation enthalpies by 0.06 eV per atom and volumes by 1.6% on average. Its competing phases and elements may have used any of our builds. Put on one zero, their energies agreed within 0.13 meV per atom in nine of ten, but about one magnetic run in fifty ended in another state."}, "notes": ["A learned potential took the relaxation's first steps, and DFT finished it. No distortion of lower symmetry was looked for, except any that an order of spins or orbitals brings, so the crystal may be unstable against one.", "The hull is built from a list of measured and predicted phases of these elements, in the same method. Most of those were relaxed by a learned potential and then loosely by DFT, which in a few left the potential's cell as it was.", "In our tests the cohesive energies of 22 transition metals missed by 0.4 eV per atom on average, and a compound carries its elements' errors in proportion.", "The states at the Fermi level are averaged over about 0.1 eV.", "A label such as Rh1 counts that element's sites, in the structure's order.", "The formation energy is relative to fcc Sr (ferromagnetic in r²SCAN, unlike the real metal; the moments lower that metal by about 8 meV per Sr atom), fcc Rh and black As (not its usual form)."], "values": {"formation_energy_eV_per_atom": -0.898, "energy_above_hull_meV_per_atom": 0, "cohesive_energy_eV_per_atom": 4.58, "band_gap_eV": 0.0, "states_at_fermi_level_per_eV_per_atom": 0.32, "unenhanced_sommerfeld_coefficient_mJ_per_K2_per_mol_of_atoms": 0.75, "density_g_per_cm3": 7.29, "volume_Å3_per_atom": 20.21, "magnetic_order": "none", "dimensions_of_bonding": 3, "is_polar": false, "nearest_neighbours_Å": {"Rh–As": 2.39, "Sr–As": 3.19}, "neighbours": {"Sr": "9 As at 3.19 to 3.92 Å and 7 Rh at 3.34 to 3.67 Å [1 more As at 4.18 Å]", "Rh1": "4 As at 2.41 to 2.51 Å and 4 Rh at 2.85 to 2.94 Å [RhAs₄ tetrahedron, angles 104 to 117°]", "Rh2": "4 As at 2.39 to 2.49 Å and 3 Rh (1 at 2.84, 1 at 2.85 and 1 at 2.91 Å) [RhAs₄, with angles of 78 to 125°]", "As1": "4 Rh at 2.41 to 2.51 Å and 5 Sr at 3.24 to 3.92 Å", "As2": "4 Rh at 2.39 to 2.49 Å and 4 Sr at 3.19 to 3.57 Å"}, "lowest_mixture_of_other_formulas": [{"formula": "Sr2Rh6As5", "space_group": "I4/mmm", "share_of_atoms": 0.867, "formation_energy_eV_per_atom": -0.808, "structure_is_by_analogy": true}, {"formula": "SrAs", "space_group": "P-62m", "share_of_atoms": 0.133, "formation_energy_eV_per_atom": -1.291, "structure_is_from": "the Materials Project"}], "energy_above_that_mixture_meV_per_atom": -25}, "structure": {"cell": {"a": 4.227, "b": 11.388, "c": 8.436, "beta": 95.54}, "sites": [["Sr", "4e", 0.244, 0.2455, 0.1355], ["Rh", "4e", 0.2215, 0.0077, 0.8813], ["Rh", "4e", 0.3136, 0.5111, 0.8518], ["As", "4e", 0.1821, 0.5888, 0.1131], ["As", "4e", 0.2794, 0.6209, 0.6094]], "relaxed_in": "r²SCAN", "before_relaxation": {"source": "a calculated one from the Materials Cloud three-dimensional crystals database, as copied in the data set Massive Atomic Diversity", "space_group": "P2_1/c", "cell": {"a": 4.221, "b": 11, "c": 8.423, "beta": 95.52}, "sites": [["Sr", "4e", 0.2458, 0.2452, 0.1356], ["Rh", "4e", 0.2221, 0.0078, 0.881], ["Rh", "4e", 0.3145, 0.5114, 0.8516], ["As", "4e", 0.1814, 0.5922, 0.1125], ["As", "4e", 0.2774, 0.6259, 0.6091]]}}, "notes_on_the_results": {"notes": ["Through its 9 As, Sr shares faces with 4 Sr and 4 Rh, edges with 6 Sr and 4 Rh, and corners with 4 Sr and 16 Rh. Through its 4 As, Rh1 shares a face with 1 Sr, edges with 3 Sr and 4 Rh, and corners with 8 Sr and 4 Rh (Rh–As–Rh 111 to 130°). Through its 4 As, Rh2 shares faces with 3 Sr, edges with 1 Sr and 4 Rh, and corners with 8 Sr and 4 Rh (Rh–As–Rh 111 to 130°).", "Another structure of this formula, one from the Materials Project in space group I4/mmm, lies 8 meV per atom above the crystal.", "The relaxed crystal is itself among the listed phases, one from our own calculations.", "No lower state came from starting with parallel or opposed spins."]}, "run_times": {"relaxation_and_ground_state": ["r²SCAN single point (20 atoms, 24 k-points, spin-polarised): 38 s on 4 vCPUs (AMD EPYC).", "r²SCAN single point, 10 runs: from 6 s (20 atoms, 72 k-points, light settings) to 67 s (40 atoms, 36 k-points, spin-polarised, light settings) on 16 vCPUs (AMD EPYC), summing to 5.3 min.", "r²SCAN relaxation (20 atoms, 108 k-points, 5 steps): 35 s on 16 vCPUs (AMD EPYC).", "r²SCAN single point with band energies (20 atoms, 108 k-points, bands at 166 k-points): 54 s on 16 vCPUs (AMD EPYC).", "Together these used 1.8 vCPU-hours."]}}